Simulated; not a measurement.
{"material": "amorphous SiO₂/largely crystalline HfO₂ with an oxide layer of 75% Lu and 25% Ge", "family": "dipole layers between amorphous silica and largely crystalline hafnia", "design": {"dopant": "Ge", "codopant": "Lu", "share": 75}, "added_cations_1e14_per_cm2": {"Ge": 1.81, "Lu": 5.44}, "method": "Learned potentials made this structure. NEP89 quenched the two films, and PET-MAD relaxed them, and then, with every mass set to 25 u, melted the middle of the stack at 5000 K, held it at 3200 K for 4.5 ps, cooled it to 1400 K in 9 ps and then to 100 K, and relaxed it. r²SCAN at 500 eV (PAW, Γ point, dipole correction) then relaxed it for up to 12 steps, towards 0.12 eV/Å. Atoms tagged 0 stayed where the potentials put them, and those tagged 2 moved as one body. The undoped stacks' and crystalline oxides' values were calculated beforehand in the DFT code, with the same PAW files. A threshold shift is the vacuum step of a blank, which is the same stack with a layer of HfO₂, less this stack's.", "check_against_measurements": "This method missed its check: for six elements, differences between mean shifts were 0.32 V off, where 0.25 was allowed and predicting no change gives 0.44. That supports a large change's direction, and not its size. The other quantities are unchecked. No measured shift was compared for Ge. No measured shift was compared for Lu.", "limits": "There is no silicon channel, gate metal or fixed charge, and the layer was put at the interface by hand. The potentials have no explicit long-range electrostatics. PET-MAD's energies favour large dipoles more than r²SCAN's do, so it probably exaggerates differences between layers. The slab's free faces can set its gap. The melt's height is fixed by an assumed volume for each oxide, which the added thickness mostly repeats.", "note": "This is one small glass. Its step scatters from glass to glass by 0.6 to 1.2 V, depending on the layer, so only the mean of many is a prediction. A state's shares are as the DFT code divides it among the atoms, and another division would give other shares.", "zero_of_the_shifts": "The blank only adds HfO₂ to HfO₂, which should shift nothing, yet its vacuum step lies 0.26 ± 0.05 V from that of the stack with no layer, for an unknown cause. So the zero of these shifts is unsure by about that much, and those from the blank were mostly more negative than the measured ones. This layer's mean shift is negative from the blank and positive from the stack with no layer, so the calculation doesn't show which way it moves a threshold.", "threshold_shift_of_all_cells_V": {"mean": -0.256, "standard_error": 0.082, "cells": 127, "mean_from_the_stack_with_no_layer": 0.015}, "r2SCAN": {"vacuum_step_hafnia_less_silica_eV": -3.268, "slab_gap_eV": 2.459, "highest_filled_state_shares": {"Si": 0.04, "O": 0.88, "Hf": 0.0, "Lu": 0.08, "Ge": 0.0}, "lowest_empty_state_shares": {"Si": 0.0, "O": 0.41, "Hf": 0.59, "Lu": 0.0, "Ge": 0.0}, "threshold_shift_V": 1.355, "largest_force_left_eV_per_angstrom": 0.074, "dopants": {"Ge": {"effective_coordination_number": 3.86, "oxygen_bond_angstrom": 1.756, "share_of_its_oxygens_on_Si": 0.75, "share_of_its_oxygens_on_Hf": 0.38}, "Lu": {"effective_coordination_number": 5.16, "oxygen_bond_angstrom": 2.189, "share_of_its_oxygens_on_Si": 0.64, "share_of_its_oxygens_on_Hf": 0.44}}, "Si_O_Si_bridges": 36, "oxygens_on_one_Si": 24, "O_O_bonds": 0}, "structure_from_the_learned_potentials": {"cell_angstrom": [10.5, 10.5, 29.0], "elements": "Si Si O O O O Si Si O Si Si Si O O Si O O O O O Si Si Si O Si Si O O Si Si O Si O O O O O Si Si O O O O O O O O O O O Si O Si O O O Si O O O Si O O O O O O O O Si Si O O O O O O O O Hf Hf O Hf Hf O O Hf O O Hf Hf O O O Hf O O O O O O O Hf O O Hf Hf Hf Hf O O Hf Hf O O O Hf Hf O O O O O O Hf O O Hf Hf O O O O Hf O O Hf O O O Hf O Hf O Lu Lu O O O Lu O Ge O O O O O Lu O O O O Lu Lu Ge", "tags": "010100010111011111010101011000001110111100011011101101011010000110011010122222112222222112211212121211111112222112212221112122121212211111221111111111111111111111111", "positions_angstrom": [[0.085, 1.847, 6.28], [0.922, 7.895, 9.248], [5.733, 1.923, 8.942], [3.024, 1.564, 11.6], [9.48, 2.924, 5.649], [9.494, 8.159, 6.22], [8.336, 3.964, 6.276], [1.637, 8.361, 12.334], [6.788, 7.422, 5.99], [3.483, 3.089, 11.352], [6.864, 1.079, 9.75], [3.449, 0.251, 12.429], [6.843, 3.628, 5.701], [2.496, 4.122, 12.069], [5.98, 9.793, 11.056], [4.95, 3.233, 11.962], [5.642, 7.571, 14.911], [0.475, 8.155, 13.5], [8.656, 5.58, 6.171], [8.925, 10.286, 13.42], [0.212, 9.227, 6.571], [9.837, 5.397, 10.325], [4.4, 2.756, 8.547], [0.001, 3.347, 16.627], [8.275, 7.118, 6.652], [8.358, 9.5, 14.671], [1.01, 8.409, 10.825], [4.267, 8.167, 5.208], [3.259, 9.254, 5.959], [3.869, 7.798, 8.327], [1.657, 8.867, 5.848], [5.261, 3.991, 5.962], [8.626, 5.238, 14.145], [8.352, 5.794, 10.656], [8.21, 7.886, 14.368], [4.216, 2.88, 5.337], [6.55, 8.434, 11.704], [5.942, 4.436, 12.335], [4.889, 7.906, 16.271], [3.56, 3.351, 9.767], [1.594, 2.156, 5.731], [10.28, 0.24, 6.084], [2.362, 7.375, 8.755], [4.844, 7.81, 9.598], [4.546, 2.041, 16.188], [8.092, 7.309, 8.272], [8.372, 1.61, 9.482], [4.41, 9.812, 11.529], [5.524, 5.134, 13.757], [3.715, 9.208, 7.529], [8.682, 6.527, 15.097], [1.929, 10.026, 12.554], [5.203, 6.975, 5.888], [7.808, 6.106, 16.406], [8.313, 3.641, 7.856], [1.181, 1.596, 14.856], [0.33, 2.972, 15.1], [0.012, 2.103, 7.881], [0.043, 6.53, 9.346], [4.516, 6.73, 7.327], [3.172, 1.799, 6.008], [5.078, 5.465, 5.262], [3.427, 1.845, 7.619], [0.21, 5.292, 11.736], [9.98, 3.866, 9.714], [3.462, 0.288, 5.451], [4.916, 3.97, 7.574], [6.542, 0.842, 11.364], [6.546, 9.963, 9.484], [9.313, 2.744, 8.75], [0.919, 4.045, 12.463], [0.502, 9.185, 8.189], [8.251, 9.788, 19.99], [4.345, 4.373, 21.979], [1.869, 2.618, 23.736], [4.678, 6.122, 23.79], [9.928, 2.615, 23.791], [1.869, 6.12, 23.737], [5.558, 0.713, 18.076], [9.236, 6.326, 18.142], [3.235, 9.619, 22.263], [7.118, 9.621, 23.735], [5.823, 7.868, 23.365], [0.571, 4.365, 23.366], [4.345, 0.87, 21.98], [1.817, 7.87, 21.778], [0.57, 7.866, 23.365], [3.02, 7.862, 18.392], [5.761, 5.705, 11.365], [0.574, 0.866, 23.366], [8.486, 9.618, 22.263], [7.958, 1.23, 17.781], [5.533, 7.881, 17.877], [9.598, 0.867, 21.978], [4.192, 9.618, 18.544], [7.068, 7.866, 21.778], [7.064, 10.242, 15.322], [1.869, 9.618, 23.736], [8.142, 8.038, 18.152], [7.119, 6.121, 23.738], [6.995, 3.166, 15.418], [2.912, 9.691, 20.151], [6.892, 4.369, 19.615], [5.583, 4.496, 17.908], [5.754, 2.677, 19.795], [1.499, 7.802, 19.65], [1.688, 4.327, 19.737], [3.234, 6.122, 22.264], [5.82, 0.869, 23.366], [4.677, 9.619, 23.79], [7.115, 2.618, 23.735], [6.4, 1.327, 16.259], [9.553, 9.6, 18.344], [9.928, 6.116, 23.788], [1.818, 4.369, 21.78], [4.3, 9.404, 16.419], [8.484, 2.616, 22.264], [8.485, 6.117, 22.263], [4.675, 2.622, 23.792], [1.813, 9.13, 15.812], [2.91, 2.538, 20.122], [8.454, 4.37, 18.26], [9.595, 4.365, 21.98], [8.26, 2.532, 20.08], [3.235, 2.621, 22.263], [7.067, 0.868, 21.779], [0.426, 9.591, 19.886], [5.82, 4.37, 23.367], [9.482, 2.58, 18.234], [7.065, 4.37, 21.78], [5.695, 6.143, 19.854], [1.818, 0.871, 21.778], [9.596, 7.868, 21.976], [6.811, 7.893, 19.661], [8.24, 6.233, 20.008], [2.873, 6.096, 20.181], [6.862, 0.933, 19.677], [0.143, 7.936, 18.084], [4.346, 7.871, 21.977], [9.928, 9.616, 23.79], [1.55, 0.855, 19.636], [0.413, 5.841, 19.304], [4.151, 6.064, 18.5], [5.679, 9.579, 19.945], [2.919, 0.488, 15.686], [5.911, 5.194, 15.815], [2.971, 7.551, 12.619], [9.555, 9.437, 15.885], [0.084, 0.813, 18.078], [0.15, 0.833, 13.028], [7.347, 3.583, 12.52], [8.088, 3.57, 14.066], [4.155, 6.415, 16.465], [3.983, 0.45, 13.899], [0.859, 4.164, 14.136], [2.942, 4.419, 18.191], [2.883, 0.732, 18.069], [4.199, 2.622, 18.293], [0.3, 2.611, 12.083], [9.384, 2.45, 14.399], [0.436, 2.753, 19.61], [10.177, 6.778, 15.776], [6.865, 7.058, 9.901], [5.033, 7.227, 12.788], [0.436, 8.346, 15.269]]}, "structure_after_r2SCAN": {"cell_angstrom": [10.5, 10.5, 29.0], "elements": "Si Si O O O O Si Si O Si Si Si O O Si O O O O O Si Si Si O Si Si O O Si Si O Si O O O O O Si Si O O O O O O O O O O O Si O Si O O O Si O O O Si O O O O O O O O Si Si O O O O O O O O Hf Hf O Hf Hf O O Hf O O Hf Hf O O O Hf O O O O O O O Hf O O Hf Hf Hf Hf O O Hf Hf O O O Hf Hf O O O O O O Hf O O Hf Hf O O O O Hf O O Hf O O O Hf O Hf O Lu Lu O O O Lu O Ge O O O O O Lu O O O O Lu Lu Ge", "tags": "010100010111011111010101011000001110111100011011101101011010000110011010122222112222222112211212121211111112222112212221112122121212211111221111111111111111111111111", "positions_angstrom": [[0.085, 1.847, 6.28], [0.904, 7.891, 9.188], [5.733, 1.923, 8.942], [2.819, 1.641, 11.574], [9.48, 2.924, 5.649], [9.494, 8.159, 6.22], [8.336, 3.964, 6.276], [1.538, 8.394, 12.245], [6.788, 7.422, 5.99], [3.432, 3.122, 11.319], [6.869, 1.065, 9.709], [3.382, 0.284, 12.268], [6.843, 3.628, 5.701], [2.56, 4.253, 12.042], [5.894, 9.775, 10.902], [4.907, 3.142, 11.945], [5.574, 7.696, 14.664], [0.404, 8.188, 13.428], [8.656, 5.58, 6.171], [9.017, 10.498, 13.234], [0.212, 9.227, 6.571], [9.846, 5.452, 10.242], [4.4, 2.756, 8.547], [0.03, 3.626, 16.477], [8.275, 7.118, 6.652], [8.349, 9.743, 14.449], [0.909, 8.426, 10.756], [4.267, 8.167, 5.208], [3.259, 9.254, 5.959], [3.869, 7.798, 8.327], [1.657, 8.867, 5.848], [5.261, 3.991, 5.962], [8.581, 5.474, 13.919], [8.378, 5.835, 10.675], [8.173, 8.132, 14.172], [4.216, 2.88, 5.337], [6.462, 8.458, 11.634], [5.878, 4.4, 12.181], [4.827, 8.117, 16.007], [3.541, 3.374, 9.744], [1.594, 2.156, 5.731], [10.28, 0.24, 6.084], [2.362, 7.375, 8.755], [4.814, 7.841, 9.632], [4.503, 2.294, 15.924], [8.092, 7.309, 8.272], [8.381, 1.611, 9.491], [4.297, 9.89, 11.293], [5.454, 5.192, 13.554], [3.715, 9.208, 7.529], [8.601, 6.758, 14.879], [1.883, 10.046, 12.462], [5.203, 6.975, 5.888], [7.704, 6.332, 16.17], [8.313, 3.641, 7.856], [1.201, 1.864, 14.685], [0.338, 3.229, 14.945], [0.012, 2.103, 7.881], [0.014, 6.536, 9.201], [4.516, 6.73, 7.327], [3.172, 1.799, 6.008], [5.078, 5.465, 5.262], [3.427, 1.845, 7.619], [0.313, 5.52, 11.597], [9.967, 3.895, 9.702], [3.462, 0.288, 5.451], [4.916, 3.97, 7.574], [6.503, 0.786, 11.3], [6.541, 9.964, 9.37], [9.313, 2.744, 8.75], [0.97, 4.295, 12.382], [0.502, 9.185, 8.189], [8.183, 10.065, 19.745], [4.254, 4.667, 21.713], [1.777, 2.912, 23.471], [4.586, 6.417, 23.525], [9.836, 2.91, 23.526], [1.778, 6.414, 23.472], [5.498, 0.968, 17.82], [9.191, 6.61, 17.84], [3.143, 9.914, 21.998], [7.026, 9.915, 23.47], [5.731, 8.163, 23.1], [0.48, 4.659, 23.1], [4.254, 1.165, 21.714], [1.726, 8.164, 21.512], [0.479, 8.16, 23.099], [2.961, 8.14, 18.165], [5.674, 5.601, 11.14], [0.482, 1.16, 23.101], [8.394, 9.913, 21.998], [7.905, 1.475, 17.539], [5.476, 8.093, 17.622], [9.506, 1.161, 21.713], [4.137, 9.882, 18.287], [6.976, 8.16, 21.512], [7.048, 10.505, 15.052], [1.777, 9.912, 23.471], [8.088, 8.308, 17.893], [7.028, 6.415, 23.472], [7.002, 3.411, 15.285], [2.851, 9.994, 19.894], [6.832, 4.652, 19.354], [5.513, 4.767, 17.681], [5.693, 2.945, 19.529], [1.424, 8.083, 19.389], [1.604, 4.612, 19.465], [3.143, 6.416, 21.998], [5.729, 1.163, 23.1], [4.585, 9.913, 23.525], [7.024, 2.912, 23.47], [6.354, 1.565, 16.0], [9.485, 9.886, 18.092], [9.837, 6.411, 23.523], [1.726, 4.663, 21.515], [4.275, 9.626, 16.174], [8.393, 2.91, 21.999], [8.394, 6.411, 21.998], [4.583, 2.916, 23.526], [1.736, 9.389, 15.65], [2.838, 2.829, 19.86], [8.415, 4.654, 18.032], [9.504, 4.659, 21.714], [8.186, 2.812, 19.831], [3.144, 2.915, 21.998], [6.976, 1.162, 21.514], [0.366, 9.878, 19.632], [5.728, 4.664, 23.101], [9.412, 2.853, 17.993], [6.974, 4.664, 21.515], [5.617, 6.417, 19.629], [1.726, 1.165, 21.513], [9.505, 8.162, 21.711], [6.748, 8.149, 19.393], [8.161, 6.515, 19.759], [2.798, 6.37, 19.929], [6.794, 1.202, 19.408], [0.091, 8.23, 17.834], [4.255, 8.165, 21.711], [9.836, 9.91, 23.525], [1.486, 1.142, 19.364], [0.347, 6.14, 19.06], [4.082, 6.334, 18.261], [5.61, 9.831, 19.687], [2.894, 0.72, 15.457], [5.816, 5.417, 15.583], [2.864, 7.576, 12.527], [9.495, 9.667, 15.714], [0.022, 1.099, 17.846], [0.237, 1.054, 12.822], [7.317, 3.629, 12.4], [8.094, 3.789, 13.914], [4.038, 6.663, 16.235], [3.982, 0.511, 13.708], [0.872, 4.459, 14.041], [2.87, 4.699, 17.935], [2.829, 1.002, 17.807], [4.137, 2.907, 18.022], [0.281, 2.896, 12.027], [9.387, 2.694, 14.302], [0.355, 3.038, 19.377], [10.051, 6.991, 15.684], [6.876, 7.038, 9.863], [4.906, 7.202, 12.51], [0.375, 8.549, 15.154]]}, "run_times": ["melt and quench of 2 cells with the learned potential PET-MAD, 64 runs (165 atoms): 2,014 to 6,081 s each on 4 vCPUs (AMD EPYC, Intel Xeon).", "r²SCAN relaxation, 128 runs (165 atoms): 111 to 1,196 s each on 16 vCPUs (AMD EPYC, Intel Xeon).", "HSE06 single point, 4 runs (165 atoms): 721 to 975 s each on 16 vCPUs (AMD EPYC, Intel Xeon)."]}